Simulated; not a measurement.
{"series": "Light atoms in amorphous Hf₄₁Si₁₁N₄₈", "what_changes": "the guest", "about": "These values are gathered from the members' own records, and the series may have further members that aren't given here. A pair of members is compared in the methods that have both. The methods disagree on it if two put it in opposite orders, each by more than any stated margin, and it's otherwise too close to tell if one is within that margin. Signs are counted likewise. A percentage is null where the mean size is within the margin. Agreement between methods doesn't show that they're right.", "quantities": [{"quantity": "the solution energy at a cell's lowest site, from the element's gas (or diamond, or α-boron), in eV", "methods_and_checks": ["Plane-wave PAW DFT in VASP 6.6.1, as means over periodic cells of 100 to 120 atoms that learned potentials quenched. The learned potential PET-MAD-S 1.6 mapped the guest's sites and hops. r²SCAN chose among them, and relaxed the lowest site and the highest saddle. PBEsol and RPBE are single points on those structures, scaled to their own volumes of the host, and may themselves prefer others. No value includes vibrations, and the search can miss a lower site or chain. Between the cells of one glass, the activation energy of diffusion has a standard deviation of about 15%. The solution energy's is 0.06 eV for H in alloys and 0.2 eV in nitrides and carbides (of a typical 0.4 eV), 0.2 to 0.3 eV for N, O and F (about 10%), 0.3 to 0.4 eV for B, C and Cl (35 to 50%), and 0.2, 0.45 and 0.7 eV for He, S and Ar (about 20%). Br's is 0.7 eV, as large as its typical value. A smaller difference between two hosts may be chance. This sort of case hasn't been checked against measurements. For H in metallic glasses, the same calculation mostly gave barriers that were too high, by 30 to 80%, and too low a D."], "members": [{"member": "O", "note": "Its record lists doubts.", "r²SCAN": -5.47, "PBEsol": -5.0, "RPBE": -4.53}, {"member": "F", "note": "Its record lists doubts.", "r²SCAN": -5.42, "PBEsol": -4.9, "RPBE": -4.64}], "agreement": {"margin": 0.05, "all methods": {"on_each_member's_sign": {"agree": 2, "disagree": 0}, "on_each_pair's_order": {"agree": 0, "disagree": 1}}, "PBEsol against r²SCAN": {"on_each_member's_sign": {"agree": 2, "disagree": 0}, "on_each_pair's_order": {"agree": 0, "disagree": 0, "too_close_to_tell": 1}, "mean_difference": 0.495, "mean_absolute_difference_as_percent_of_the_mean_size": 9.1, "mean_absolute_difference_in_changes_between_members_as_percent_of_their_mean_size": null}, "RPBE against r²SCAN": {"on_each_member's_sign": {"agree": 2, "disagree": 0}, "on_each_pair's_order": {"agree": 0, "disagree": 0, "too_close_to_tell": 1}, "mean_difference": 0.86, "mean_absolute_difference_as_percent_of_the_mean_size": 15.8, "mean_absolute_difference_in_changes_between_members_as_percent_of_their_mean_size": null}}}, {"quantity": "the activation energy of permeation: the highest saddle on the lowest endless chain, from the element's gas (or diamond, or α-boron), in eV", "methods_and_checks": ["Plane-wave PAW DFT in VASP 6.6.1, as means over periodic cells of 100 to 120 atoms that learned potentials quenched. The learned potential PET-MAD-S 1.6 mapped the guest's sites and hops. r²SCAN chose among them, and relaxed the lowest site and the highest saddle. PBEsol and RPBE are single points on those structures, scaled to their own volumes of the host, and may themselves prefer others. No value includes vibrations, and the search can miss a lower site or chain. Between the cells of one glass, the activation energy of diffusion has a standard deviation of about 15%. The solution energy's is 0.06 eV for H in alloys and 0.2 eV in nitrides and carbides (of a typical 0.4 eV), 0.2 to 0.3 eV for N, O and F (about 10%), 0.3 to 0.4 eV for B, C and Cl (35 to 50%), and 0.2, 0.45 and 0.7 eV for He, S and Ar (about 20%). Br's is 0.7 eV, as large as its typical value. A smaller difference between two hosts may be chance. This sort of case hasn't been checked against measurements. For H in metallic glasses, the same calculation mostly gave barriers that were too high, by 30 to 80%, and too low a D."], "members": [{"member": "O", "note": "Its record lists doubts.", "r²SCAN": -2.61, "PBEsol": -2.46, "RPBE": -2.06}, {"member": "F", "note": "Its record lists doubts.", "r²SCAN": -2.63, "PBEsol": -2.4, "RPBE": -2.08}], "agreement": {"margin": 0.05, "all methods": {"on_each_member's_sign": {"agree": 2, "disagree": 0}, "on_each_pair's_order": {"agree": 0, "disagree": 0, "too_close_to_tell": 1}}, "PBEsol against r²SCAN": {"on_each_member's_sign": {"agree": 2, "disagree": 0}, "on_each_pair's_order": {"agree": 0, "disagree": 0, "too_close_to_tell": 1}, "mean_difference": 0.19, "mean_absolute_difference_as_percent_of_the_mean_size": 7.3, "mean_absolute_difference_in_changes_between_members_as_percent_of_their_mean_size": null}, "RPBE against r²SCAN": {"on_each_member's_sign": {"agree": 2, "disagree": 0}, "on_each_pair's_order": {"agree": 0, "disagree": 0, "too_close_to_tell": 1}, "mean_difference": 0.55, "mean_absolute_difference_as_percent_of_the_mean_size": 21.0, "mean_absolute_difference_in_changes_between_members_as_percent_of_their_mean_size": null}}}, {"quantity": "the activation energy of diffusion: the highest saddle on the lowest endless chain, over the lowest site, in eV", "methods_and_checks": ["Plane-wave PAW DFT in VASP 6.6.1, as means over periodic cells of 100 to 120 atoms that learned potentials quenched. The learned potential PET-MAD-S 1.6 mapped the guest's sites and hops. r²SCAN chose among them, and relaxed the lowest site and the highest saddle. PBEsol and RPBE are single points on those structures, scaled to their own volumes of the host, and may themselves prefer others. No value includes vibrations, and the search can miss a lower site or chain. Between the cells of one glass, the activation energy of diffusion has a standard deviation of about 15%. The solution energy's is 0.06 eV for H in alloys and 0.2 eV in nitrides and carbides (of a typical 0.4 eV), 0.2 to 0.3 eV for N, O and F (about 10%), 0.3 to 0.4 eV for B, C and Cl (35 to 50%), and 0.2, 0.45 and 0.7 eV for He, S and Ar (about 20%). Br's is 0.7 eV, as large as its typical value. A smaller difference between two hosts may be chance. This sort of case hasn't been checked against measurements. For H in metallic glasses, the same calculation mostly gave barriers that were too high, by 30 to 80%, and too low a D."], "members": [{"member": "O", "note": "Its record lists doubts.", "r²SCAN": 2.87, "PBEsol": 2.54, "RPBE": 2.47}, {"member": "F", "note": "Its record lists doubts.", "r²SCAN": 2.79, "PBEsol": 2.5, "RPBE": 2.56}], "agreement": {"margin": 0.05, "all methods": {"on_each_member's_sign": {"agree": 2, "disagree": 0}, "on_each_pair's_order": {"agree": 0, "disagree": 1}}, "PBEsol against r²SCAN": {"on_each_member's_sign": {"agree": 2, "disagree": 0}, "on_each_pair's_order": {"agree": 0, "disagree": 0, "too_close_to_tell": 1}, "mean_difference": -0.31, "mean_absolute_difference_as_percent_of_the_mean_size": 11.0, "mean_absolute_difference_in_changes_between_members_as_percent_of_their_mean_size": 50.0}, "RPBE against r²SCAN": {"on_each_member's_sign": {"agree": 2, "disagree": 0}, "on_each_pair's_order": {"agree": 0, "disagree": 1}, "mean_difference": -0.315, "mean_absolute_difference_as_percent_of_the_mean_size": 11.1, "mean_absolute_difference_in_changes_between_members_as_percent_of_their_mean_size": 212.5}}}]}